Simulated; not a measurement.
{"material": "amorphous Si₁O₁.₄₅N₀.₃₆ on Ga₂AsP", "family": "amorphous insulators on silicon, germanium and other cubic channels", "design": {"channel": "Ga2AsP", "host": "Si", "guest": null, "share": 0.2, "nitrogen": 0.2}, "what": "one periodic stack of amorphous Si₁O₁.₄₅N₀.₃₆ and Ga₂AsP(001), with two interfaces", "formula": "Ga48As20N20O84P20Si51", "method": "A stack is periodic, with two abrupt interfaces on Ga₂AsP(001), and has no native oxide, interlayer, hydrogen or fixed charge. Both of the channel's faces end in Ga. The insulator has just enough extra anions to take the electrons of the faces' cut bonds. The channel is an unstrained, ordered cell of eight atoms, and not a random alloy. The insulator was melted and quenched between the faces by the learned potential PET-MAD, with every mass set to 25 u, under restraints that keep the channel whole, its back bonds free of anions, the anions apart and the film unpolarised. Then r²SCAN relaxed it for up to about eight steps at one k-point, with the channel's inner planes held, and lined up the two sides by the potentials at their atoms. The insulator's edges are medians over 6 cells of the glass alone, which PET-MAD quenched and r²SCAN relaxed. They are from PBE0 with 1/ε∞ of exact exchange, in one snapshot of PET-MAD's zero-point and 300 K vibrations. The channel's edges are HSE06's at r²SCAN's lattice, with the valence edge raised as spin–orbit coupling raises r²SCAN's. The code is our DFT code, but for the channel's lattice and spin–orbit shift and the glass's ε∞, which are VASP's.", "check_against_measurements": {"summary": "This method failed its check, against internal photoemission from one group on 12 channels and photoemission from seven groups on silicon. Between channels, a change in the insulator's conduction edge over the channel's valence edge was 0.68 eV off (root mean square), where 0.5 was allowed and predicting no change gives 0.70. A change of insulator was 0.69 eV off for electrons, against 0.64, and 0.87 for holes, against 0.92. Without silica, both were about twice as far off as predicting no change. Against internal photoemission, the conduction edges of insulators other than silica lay 0.5 eV too low on silicon, on average, and 0.5 eV too high on germanium. Barriers for holes were 0.7 eV too high on average, and Al₂O₃'s and HfO₂'s on silicon 0.9 to 2.3 eV too high. Nine of the alloy channels weren't compared, SiGe among them. The channel's gap, which the barrier for electrons subtracts, is unchecked, as are the density, the permittivity and the bonds.", "properties": {}}, "caveats": ["The potential feels no long-range field, and it sets where the ions near the interface end up, and so the interface's dipole. Melting eight pairs again in r²SCAN moved their mean barriers by up to 0.7 eV, and the standard errors leave that out.", "A stack has a gap if r²SCAN gives it over 0.3 eV at its one k-point. The others are averaged in, and the mean is unsound if they are the majority.", "By our own rule, a cell is partly crystallised if its cations' strongest Bragg peak is over half a perfect crystal's. Glassy ones have 0.15 to 0.4 of it, and some lie between.", "The hybrid's gaps of these glasses can miss those of real films by about 2 eV either way. Silica's is 9.9 eV against a measured 8.9 (Afanas'ev and Stesmans, 2000)."], "this_stack": {"electron_barrier_ev": 3.843, "hole_barrier_ev": 1.743, "r2scan_gap_at_one_k_point_ev": 0.034}, "mean_of_all_stacks": {"electron_barrier_ev": 3.496, "hole_barrier_ev": 2.09, "percent_with_a_gap": 60.0}, "partly_crystallised": false, "strongest_bragg_peak_of_the_cations": 0.301, "mean_atom_of_the_channel_faces": {"bonds_to_insulator_anions": 1.938, "bonds_to_insulator_cations": 0.25, "bonds_along_the_face": 0.0, "share_with_under_four_bonds": 0.125}, "largest_force_left_ev_angstrom": 0.104, "quench_ps": 13.8, "structure_from_learned_potential": {"lattice_angstrom": [[11.115, 0.0, 0.0], [0.0, 11.115, 0.0], [0.0, 0.0, 33.028]], "sites_fractional": [["Ga", 0.9884, 0.0042, 0.4097], ["Ga", 0.1998, 0.2168, 0.4128], ["Ga", 0.0088, 0.4751, 0.4333], ["Ga", 0.3006, 0.8078, 0.4214], ["Ga", 0.5067, 0.0142, 0.4247], ["Ga", 0.7248, 0.2019, 0.4323], ["Ga", 0.5103, 0.5147, 0.4116], ["Ga", 0.7483, 0.7716, 0.428], ["P", 0.1226, 0.3841, 0.3795], ["As", 0.3706, 0.1262, 0.3797], ["P", 0.1323, 0.8783, 0.3802], ["As", 0.3728, 0.6396, 0.3763], ["P", 0.6341, 0.3695, 0.3839], ["As", 0.856, 0.1347, 0.3748], ["P", 0.6259, 0.881, 0.3809], ["As", 0.8745, 0.618, 0.3901], ["Ga", 0.0013, 0.2536, 0.3361], ["Ga", 0.245, 0.0012, 0.3356], ["Ga", 0.0041, 0.7447, 0.3404], ["Ga", 0.2494, 0.5051, 0.3357], ["Ga", 0.5051, 0.2559, 0.3384], ["Ga", 0.7426, 0.9963, 0.3352], ["Ga", 0.5105, 0.7546, 0.336], ["Ga", 0.7484, 0.5003, 0.34], ["P", 0.125, 0.125, 0.2945], ["As", 0.375, 0.375, 0.2945], ["P", 0.125, 0.625, 0.2945], ["As", 0.375, 0.875, 0.2945], ["P", 0.625, 0.125, 0.2945], ["As", 0.875, 0.375, 0.2945], ["P", 0.625, 0.625, 0.2945], ["As", 0.875, 0.875, 0.2945], ["Ga", 0.0044, 0.0, 0.2524], ["Ga", 0.2456, 0.25, 0.2524], ["Ga", 0.0044, 0.5, 0.2524], ["Ga", 0.2456, 0.75, 0.2524], ["Ga", 0.5044, 0.0, 0.2524], ["Ga", 0.7456, 0.25, 0.2524], ["Ga", 0.5044, 0.5, 0.2524], ["Ga", 0.7456, 0.75, 0.2524], ["P", 0.125, 0.375, 0.2103], ["As", 0.375, 0.125, 0.2103], ["P", 0.125, 0.875, 0.2103], ["As", 0.375, 0.625, 0.2103], ["P", 0.625, 0.375, 0.2103], ["As", 0.875, 0.125, 0.2103], ["P", 0.625, 0.875, 0.2103], ["As", 0.875, 0.625, 0.2103], ["Ga", 0.0044, 0.25, 0.1683], ["Ga", 0.2456, 0.0, 0.1683], ["Ga", 0.0044, 0.75, 0.1683], ["Ga", 0.2456, 0.5, 0.1683], ["Ga", 0.5044, 0.25, 0.1683], ["Ga", 0.7456, 0.0, 0.1683], ["Ga", 0.5044, 0.75, 0.1683], ["Ga", 0.7456, 0.5, 0.1683], ["P", 0.125, 0.125, 0.1262], ["As", 0.375, 0.375, 0.1262], ["P", 0.125, 0.625, 0.1262], ["As", 0.375, 0.875, 0.1262], ["P", 0.625, 0.125, 0.1262], ["As", 0.875, 0.375, 0.1262], ["P", 0.625, 0.625, 0.1262], ["As", 0.875, 0.875, 0.1262], ["Ga", 0.0122, 0.9941, 0.0862], ["Ga", 0.2515, 0.2456, 0.0831], ["Ga", 0.0105, 0.495, 0.0835], ["Ga", 0.2439, 0.7539, 0.0867], ["Ga", 0.5077, 0.9977, 0.0845], ["Ga", 0.7483, 0.2481, 0.0868], ["Ga", 0.5153, 0.4949, 0.0857], ["Ga", 0.7541, 0.7348, 0.0842], ["P", 0.1227, 0.3606, 0.0398], ["As", 0.3971, 0.1306, 0.0395], ["P", 0.1398, 0.8818, 0.0419], ["As", 0.3714, 0.6194, 0.0503], ["P", 0.6546, 0.381, 0.0417], ["As", 0.8723, 0.1142, 0.0489], ["P", 0.6192, 0.8543, 0.0437], ["As", 0.8885, 0.6167, 0.0385], ["Ga", 0.0094, 0.2028, 0.0014], ["Ga", 0.2626, 0.0093, 0.9995], ["Ga", 0.0085, 0.7643, 0.0023], ["Ga", 0.2606, 0.4855, 0.0068], ["Ga", 0.5172, 0.2835, 0.0026], ["Ga", 0.7571, 0.9683, 0.0109], ["Ga", 0.5052, 0.7178, 0.0058], ["Ga", 0.8066, 0.4572, 0.9933], ["O", 0.2524, 0.7125, 0.461], ["N", 0.3103, 0.8296, 0.5877], ["O", 0.7401, 0.0111, 0.9577], ["O", 0.326, 0.9301, 0.9558], ["N", 0.5563, 0.2997, 0.7052], ["N", 0.5819, 0.1406, 0.455], ["Si", 0.2649, 0.215, 0.6279], ["O", 0.4557, 0.0101, 0.5581], ["O", 0.6577, 0.8903, 0.7035], ["O", 0.3094, 0.1934, 0.581], ["O", 0.9257, 0.0792, 0.5861], ["O", 0.0588, 0.2373, 0.7036], ["N", 0.3053, 0.7936, 0.8062], ["O", 0.657, 0.6103, 0.5469], ["O", 0.3216, 0.222, 0.9236], ["O", 0.8958, 0.328, 0.9683], ["O", 0.6084, 0.5422, 0.6861], ["Si", 0.0463, 0.8784, 0.7222], ["N", 0.147, 0.6859, 0.5359], ["Si", 0.4062, 0.7812, 0.6256], ["O", 0.8678, 0.9167, 0.4378], ["O", 0.3845, 0.2016, 0.6548], ["N", 0.8059, 0.2007, 0.8964], ["Si", 0.6974, 0.9131, 0.8203], ["N", 0.2857, 0.5758, 0.959], ["O", 0.7454, 0.7463, 0.9289], ["Si", 0.2471, 0.4417, 0.6736], ["N", 0.7981, 0.2353, 0.718], ["O", 0.1977, 0.4089, 0.7192], ["O", 0.2181, 0.7698, 0.9091], ["Si", 0.2198, 0.6935, 0.6881], ["Si", 0.5214, 0.6475, 0.5596], ["Si", 0.8819, 0.9834, 0.9478], ["Si", 0.624, 0.9465, 0.6592], ["O", 0.0268, 0.3502, 0.469], ["N", 0.1702, 0.0329, 0.9048], ["O", 0.741, 0.8776, 0.7763], ["O", 0.0897, 0.6723, 0.8243], ["O", 0.9764, 0.0975, 0.8512], ["Si", 0.971, 0.5937, 0.8406], ["Si", 0.4481, 0.279, 0.9122], ["Si", 0.4005, 0.8804, 0.5477], ["N", 0.5319, 0.6296, 0.9595], ["O", 0.275, 0.6616, 0.7347], ["Si", 0.4237, 0.519, 0.9493], ["O", 0.1399, 0.2785, 0.7816], ["O", 0.9049, 0.891, 0.9877], ["O", 0.5291, 0.4587, 0.8263], ["O", 0.847, 0.275, 0.8192], ["O", 0.8871, 0.6124, 0.5283], ["O", 0.4764, 0.4806, 0.7495], ["O", 0.7525, 0.6857, 0.7267], ["O", 0.0777, 0.8293, 0.7685], ["O", 0.7166, 0.4, 0.7591], ["O", 0.1617, 0.1238, 0.642], ["Si", 0.7648, 0.8302, 0.7299], ["Si", 0.6631, 0.2543, 0.9011], ["O", 0.2857, 0.8867, 0.5173], ["O", 0.8345, 0.4878, 0.692], ["Si", 0.666, 0.2675, 0.741], ["O", 0.2877, 0.4962, 0.4898], ["O", 0.4793, 0.6645, 0.6062], ["O", 0.5313, 0.222, 0.5389], ["O", 0.3335, 0.7548, 0.6668], ["O", 0.391, 0.4578, 0.6765], ["N", 0.1176, 0.0051, 0.7148], ["O", 0.4098, 0.9016, 0.4448], ["N", 0.7501, 0.7778, 0.4867], ["Si", 0.0096, 0.6704, 0.5123], ["Si", 0.1758, 0.6436, 0.9314], ["O", 0.8783, 0.9844, 0.5164], ["Si", 0.8094, 0.7999, 0.6172], ["O", 0.9098, 0.9012, 0.9084], ["N", 0.9636, 0.1104, 0.9528], ["O", 0.8461, 0.2006, 0.4693], ["O", 0.6139, 0.6064, 0.8847], ["O", 0.9384, 0.0785, 0.663], ["N", 0.9604, 0.396, 0.7567], ["O", 0.946, 0.8631, 0.6211], ["O", 0.6791, 0.387, 0.8827], ["Si", 0.4352, 0.4907, 0.494], ["O", 0.7444, 0.0514, 0.8326], ["Si", 0.7633, 0.6966, 0.5317], ["Si", 0.071, 0.1058, 0.6819], ["Si", 0.2391, 0.2596, 0.8156], ["O", 0.5711, 0.257, 0.9459], ["O", 0.1409, 0.5342, 0.9], ["Si", 0.1152, 0.4027, 0.8794], ["N", 0.0071, 0.4424, 0.8466], ["O", 0.1005, 0.7681, 0.6944], ["O", 0.7918, 0.7903, 0.5672], ["Si", 0.1407, 0.8043, 0.8101], ["Si", 0.1112, 0.0453, 0.8567], ["O", 0.5093, 0.5751, 0.4627], ["O", 0.365, 0.1547, 0.5002], ["N", 0.3801, 0.2822, 0.7955], ["Si", 0.4301, 0.4305, 0.7919], ["O", 0.0333, 0.1535, 0.5187], ["Si", 0.6632, 0.6262, 0.9311], ["N", 0.4531, 0.4343, 0.9064], ["O", 0.1788, 0.15, 0.9794], ["O", 0.2316, 0.3517, 0.8543], ["O", 0.0729, 0.1332, 0.4409], ["Si", 0.8893, 0.0003, 0.6262], ["O", 0.7424, 0.5166, 0.9479], ["O", 0.5793, 0.0817, 0.6698], ["Si", 0.9884, 0.2129, 0.476], ["O", 0.2168, 0.3512, 0.6368], ["O", 0.5961, 0.1848, 0.7757], ["Si", 0.9865, 0.0368, 0.5448], ["Si", 0.8421, 0.153, 0.8462], ["Si", 0.2091, 0.6176, 0.492], ["O", 0.1133, 0.9071, 0.8423], ["O", 0.4997, 0.7782, 0.5374], ["Si", 0.8349, 0.7852, 0.8915], ["Si", 0.1803, 0.1693, 0.9293], ["Si", 0.4073, 0.1445, 0.5489], ["O", 0.3656, 0.9205, 0.8731], ["O", 0.068, 0.5763, 0.4772], ["Si", 0.4098, 0.9094, 0.8261], ["N", 0.77, 0.6833, 0.6435], ["O", 0.5352, 0.2089, 0.8789], ["Si", 0.0893, 0.3293, 0.739], ["Si", 0.7438, 0.6047, 0.6844], ["O", 0.4071, 0.037, 0.8019], ["O", 0.0642, 0.6753, 0.9606], ["O", 0.0869, 0.9323, 0.5541], ["O", 0.9, 0.8719, 0.7189], ["O", 0.9208, 0.674, 0.8784], ["Si", 0.1931, 0.8314, 0.5518], ["O", 0.5529, 0.8796, 0.8251], ["N", 0.7454, 0.9433, 0.6288], ["Si", 0.8349, 0.3843, 0.726], ["O", 0.2077, 0.127, 0.8328], ["O", 0.76, 0.826, 0.853], ["O", 0.4158, 0.1217, 0.729], ["Si", 0.4979, 0.218, 0.4897], ["O", 0.4752, 0.3584, 0.4777], ["Si", 0.8681, 0.8758, 0.4855], ["Si", 0.9278, 0.2381, 0.9283], ["Si", 0.311, 0.6636, 0.7801], ["O", 0.9907, 0.7976, 0.4901], ["Si", 0.9113, 0.4048, 0.8062], ["Si", 0.2693, 0.9094, 0.9107], ["Si", 0.5666, 0.4749, 0.8722], ["Si", 0.5131, 0.4471, 0.7023], ["O", 0.8614, 0.5491, 0.8102], ["O", 0.5091, 0.8776, 0.6382], ["O", 0.4483, 0.5344, 0.5403], ["N", 0.0762, 0.281, 0.912], ["O", 0.188, 0.5714, 0.6646], ["O", 0.3285, 0.5392, 0.8028], ["Si", 0.4833, 0.1735, 0.6881], ["O", 0.4129, 0.4083, 0.9853], ["Si", 0.4517, 0.153, 0.7752]]}, "structure_after_r2scan": {"lattice_angstrom": [[11.115, 0.0, 0.0], [0.0, 11.115, 0.0], [0.0, 0.0, 33.028]], "sites_fractional": [["Ga", 0.9844, 0.994, 0.4077], ["Ga", 0.1868, 0.2303, 0.4239], ["Ga", 0.0082, 0.462, 0.4304], ["Ga", 0.2959, 0.8034, 0.4225], ["Ga", 0.4986, 0.0148, 0.4239], ["Ga", 0.7232, 0.2086, 0.4308], ["Ga", 0.5078, 0.5133, 0.4116], ["Ga", 0.7361, 0.7652, 0.4247], ["P", 0.1234, 0.3807, 0.3765], ["As", 0.3591, 0.1331, 0.3828], ["P", 0.1321, 0.8747, 0.3788], ["As", 0.3714, 0.6384, 0.3759], ["P", 0.6317, 0.3692, 0.3833], ["As", 0.8545, 0.1317, 0.3744], ["P", 0.6184, 0.8829, 0.3793], ["As", 0.8702, 0.6142, 0.3894], ["Ga", 0.0003, 0.2513, 0.3362], ["Ga", 0.2455, 0.0036, 0.3368], ["Ga", 0.0024, 0.7415, 0.3406], ["Ga", 0.2486, 0.5047, 0.3353], ["Ga", 0.4997, 0.251, 0.3398], ["Ga", 0.7399, 0.9948, 0.3348], ["Ga", 0.5085, 0.7533, 0.3357], ["Ga", 0.7475, 0.4996, 0.3396], ["P", 0.125, 0.125, 0.2945], ["As", 0.375, 0.375, 0.2945], ["P", 0.125, 0.625, 0.2945], ["As", 0.375, 0.875, 0.2945], ["P", 0.625, 0.125, 0.2945], ["As", 0.875, 0.375, 0.2945], ["P", 0.625, 0.625, 0.2945], ["As", 0.875, 0.875, 0.2945], ["Ga", 0.0044, 0.0, 0.2524], ["Ga", 0.2456, 0.25, 0.2524], ["Ga", 0.0044, 0.5, 0.2524], ["Ga", 0.2456, 0.75, 0.2524], ["Ga", 0.5044, 0.0, 0.2524], ["Ga", 0.7456, 0.25, 0.2524], ["Ga", 0.5044, 0.5, 0.2524], ["Ga", 0.7456, 0.75, 0.2524], ["P", 0.125, 0.375, 0.2103], ["As", 0.375, 0.125, 0.2103], ["P", 0.125, 0.875, 0.2103], ["As", 0.375, 0.625, 0.2103], ["P", 0.625, 0.375, 0.2103], ["As", 0.875, 0.125, 0.2103], ["P", 0.625, 0.875, 0.2103], ["As", 0.875, 0.625, 0.2103], ["Ga", 0.0044, 0.25, 0.1683], ["Ga", 0.2456, 0.0, 0.1683], ["Ga", 0.0044, 0.75, 0.1683], ["Ga", 0.2456, 0.5, 0.1683], ["Ga", 0.5044, 0.25, 0.1683], ["Ga", 0.7456, 0.0, 0.1683], ["Ga", 0.5044, 0.75, 0.1683], ["Ga", 0.7456, 0.5, 0.1683], ["P", 0.125, 0.125, 0.1262], ["As", 0.375, 0.375, 0.1262], ["P", 0.125, 0.625, 0.1262], ["As", 0.375, 0.875, 0.1262], ["P", 0.625, 0.125, 0.1262], ["As", 0.875, 0.375, 0.1262], ["P", 0.625, 0.625, 0.1262], ["As", 0.875, 0.875, 0.1262], ["Ga", 0.0096, 0.9964, 0.0851], ["Ga", 0.2481, 0.2474, 0.0818], ["Ga", 0.0076, 0.497, 0.0826], ["Ga", 0.2415, 0.756, 0.0856], ["Ga", 0.5036, 0.0004, 0.0833], ["Ga", 0.7458, 0.2504, 0.0854], ["Ga", 0.5122, 0.4977, 0.0846], ["Ga", 0.7509, 0.7365, 0.0833], ["P", 0.1152, 0.3604, 0.0382], ["As", 0.3908, 0.1319, 0.0366], ["P", 0.1347, 0.883, 0.0398], ["As", 0.3651, 0.6187, 0.0484], ["P", 0.6479, 0.3829, 0.0397], ["As", 0.8675, 0.1141, 0.047], ["P", 0.6127, 0.8528, 0.0424], ["As", 0.8823, 0.6174, 0.037], ["Ga", 0.9972, 0.2044, 0.9974], ["Ga", 0.2523, 0.0141, 0.9956], ["Ga", 0.0005, 0.7662, 0.9999], ["Ga", 0.2501, 0.4869, 0.0043], ["Ga", 0.5082, 0.2875, 0.9994], ["Ga", 0.7501, 0.9679, 0.0093], ["Ga", 0.4954, 0.7187, 0.0026], ["Ga", 0.7964, 0.4606, 0.9899], ["O", 0.2253, 0.6974, 0.4549], ["N", 0.2885, 0.8299, 0.5835], ["O", 0.7273, 0.0102, 0.9564], ["O", 0.3108, 0.9354, 0.9512], ["N", 0.5308, 0.3007, 0.6996], ["N", 0.5808, 0.1423, 0.4532], ["Si", 0.2415, 0.2167, 0.6217], ["O", 0.4333, 0.0068, 0.551], ["O", 0.6312, 0.8878, 0.6995], ["O", 0.2889, 0.1928, 0.5747], ["O", 0.8924, 0.0707, 0.5798], ["O", 0.039, 0.2372, 0.6988], ["N", 0.284, 0.798, 0.8004], ["O", 0.6406, 0.6152, 0.546], ["O", 0.3042, 0.225, 0.92], ["O", 0.8829, 0.3289, 0.9654], ["O", 0.5866, 0.543, 0.6816], ["Si", 0.0202, 0.8802, 0.716], ["N", 0.1297, 0.679, 0.5327], ["Si", 0.3802, 0.7826, 0.6228], ["O", 0.8594, 0.9033, 0.4322], ["O", 0.3589, 0.1974, 0.6491], ["N", 0.7885, 0.2022, 0.8927], ["Si", 0.6768, 0.9172, 0.816], ["N", 0.2726, 0.5787, 0.9563], ["O", 0.731, 0.7477, 0.9246], ["Si", 0.2263, 0.4434, 0.6681], ["N", 0.7771, 0.2354, 0.7129], ["O", 0.1774, 0.4077, 0.7133], ["O", 0.2022, 0.7719, 0.9061], ["Si", 0.1914, 0.6922, 0.6846], ["Si", 0.5035, 0.6465, 0.5584], ["Si", 0.8685, 0.9839, 0.9449], ["Si", 0.5981, 0.9467, 0.6557], ["O", 0.071, 0.3228, 0.4617], ["N", 0.152, 0.0353, 0.9006], ["O", 0.7177, 0.8779, 0.7721], ["O", 0.0682, 0.6771, 0.8168], ["O", 0.9576, 0.0996, 0.847], ["Si", 0.9521, 0.5985, 0.8348], ["Si", 0.4309, 0.2815, 0.9088], ["Si", 0.3778, 0.8761, 0.543], ["N", 0.5198, 0.6309, 0.956], ["O", 0.248, 0.6598, 0.7307], ["Si", 0.4103, 0.5211, 0.9461], ["O", 0.1215, 0.2818, 0.7769], ["O", 0.8971, 0.8928, 0.9848], ["O", 0.5095, 0.4617, 0.8223], ["O", 0.8298, 0.279, 0.8156], ["O", 0.8671, 0.6072, 0.5251], ["O", 0.4546, 0.4825, 0.745], ["O", 0.7316, 0.6858, 0.7219], ["O", 0.0532, 0.8451, 0.7638], ["O", 0.6935, 0.3984, 0.754], ["O", 0.1323, 0.1305, 0.6336], ["Si", 0.7407, 0.8302, 0.7256], ["Si", 0.646, 0.2565, 0.8973], ["O", 0.2626, 0.8775, 0.5122], ["O", 0.8125, 0.4869, 0.6874], ["Si", 0.644, 0.2668, 0.7344], ["O", 0.2793, 0.4921, 0.4874], ["O", 0.4546, 0.6656, 0.6039], ["O", 0.5155, 0.2195, 0.5364], ["O", 0.303, 0.7576, 0.663], ["O", 0.3696, 0.4623, 0.6712], ["N", 0.0932, 0.0009, 0.7035], ["O", 0.4106, 0.8934, 0.4444], ["N", 0.7361, 0.7751, 0.4833], ["Si", 0.9922, 0.6593, 0.5096], ["Si", 0.1615, 0.6451, 0.9283], ["O", 0.874, 0.9868, 0.5063], ["Si", 0.7885, 0.7997, 0.6145], ["O", 0.8925, 0.9046, 0.9046], ["N", 0.9482, 0.1124, 0.9491], ["O", 0.8513, 0.2362, 0.4654], ["O", 0.599, 0.6073, 0.8811], ["O", 0.9099, 0.0912, 0.6562], ["N", 0.9405, 0.3966, 0.7519], ["O", 0.9224, 0.8667, 0.6204], ["O", 0.6614, 0.3884, 0.8782], ["Si", 0.4263, 0.4892, 0.4926], ["O", 0.725, 0.0559, 0.8279], ["Si", 0.7477, 0.6979, 0.5294], ["Si", 0.045, 0.1091, 0.6745], ["Si", 0.2198, 0.2625, 0.8111], ["O", 0.5555, 0.2599, 0.9424], ["O", 0.1264, 0.5363, 0.8968], ["Si", 0.0976, 0.4069, 0.8751], ["N", 0.9906, 0.4483, 0.8419], ["O", 0.0688, 0.7601, 0.6916], ["O", 0.7831, 0.794, 0.5633], ["Si", 0.1193, 0.8111, 0.804], ["Si", 0.0923, 0.0473, 0.8526], ["O", 0.4984, 0.5774, 0.4619], ["O", 0.3552, 0.1573, 0.4941], ["N", 0.3609, 0.2845, 0.7911], ["Si", 0.4101, 0.4332, 0.7877], ["O", 0.0228, 0.1522, 0.5191], ["Si", 0.65, 0.6272, 0.9272], ["N", 0.4372, 0.4366, 0.9028], ["O", 0.1636, 0.1524, 0.9757], ["O", 0.2128, 0.3549, 0.8498], ["O", 0.0603, 0.1117, 0.4415], ["Si", 0.8605, 0.002, 0.6225], ["O", 0.7304, 0.5186, 0.9446], ["O", 0.5544, 0.082, 0.6663], ["Si", 0.9894, 0.2042, 0.4749], ["O", 0.1989, 0.3548, 0.6302], ["O", 0.5741, 0.1821, 0.7688], ["Si", 0.9679, 0.0314, 0.5415], ["Si", 0.8239, 0.156, 0.842], ["Si", 0.1935, 0.6088, 0.4899], ["O", 0.0945, 0.909, 0.8383], ["O", 0.4761, 0.7725, 0.5337], ["Si", 0.8178, 0.7896, 0.8869], ["Si", 0.1624, 0.1717, 0.9252], ["Si", 0.3892, 0.1435, 0.5438], ["O", 0.3452, 0.9224, 0.8683], ["O", 0.0525, 0.5574, 0.4771], ["Si", 0.3889, 0.9127, 0.8212], ["N", 0.7468, 0.68, 0.6381], ["O", 0.5173, 0.211, 0.8756], ["Si", 0.069, 0.3296, 0.734], ["Si", 0.7227, 0.6039, 0.6797], ["O", 0.3853, 0.0396, 0.7969], ["O", 0.0494, 0.6758, 0.9576], ["O", 0.0643, 0.9241, 0.5509], ["O", 0.8733, 0.8767, 0.7136], ["O", 0.9039, 0.6799, 0.8727], ["Si", 0.172, 0.8254, 0.5484], ["O", 0.5326, 0.8852, 0.8213], ["N", 0.7184, 0.9422, 0.6248], ["Si", 0.8133, 0.383, 0.7215], ["O", 0.1873, 0.1303, 0.8286], ["O", 0.7406, 0.8319, 0.8491], ["O", 0.3877, 0.1244, 0.7241], ["Si", 0.492, 0.2183, 0.4869], ["O", 0.4718, 0.3596, 0.4748], ["Si", 0.8579, 0.8676, 0.4805], ["Si", 0.9112, 0.2397, 0.9244], ["Si", 0.2888, 0.6652, 0.7757], ["O", 0.9766, 0.7841, 0.4854], ["Si", 0.8943, 0.4076, 0.8015], ["Si", 0.2514, 0.9124, 0.9065], ["Si", 0.5493, 0.477, 0.868], ["Si", 0.4907, 0.4485, 0.6977], ["O", 0.8426, 0.5511, 0.8051], ["O", 0.4822, 0.8795, 0.6346], ["O", 0.4373, 0.5284, 0.5392], ["N", 0.0586, 0.2834, 0.9076], ["O", 0.1642, 0.5718, 0.6591], ["O", 0.3075, 0.5407, 0.7984], ["Si", 0.4568, 0.1747, 0.6834], ["O", 0.4019, 0.4109, 0.9823], ["Si", 0.4294, 0.1552, 0.7699]]}, "definitions": "The barrier for holes is the channel's valence edge less the insulator's, and that for electrons is the insulator's conduction edge less the channel's. By our own rule, the glass's valence edge passes over one filled level for every 20 anions, which in oxides usually puts it 0.2 to 0.7 eV under the highest, and with nitrogen can put it further. Its conduction edge passes over up to as many empty levels that are spread over fewer than ten atoms.", "run_times": ["r²SCAN and HSE06 on the channel's crystal in our DFT code (8 atoms): 49 s on 16 vCPUs (AMD EPYC).", "melt, quench and vibrations of the glass with PET-MAD, 6 runs (121 atoms): 1,526 to 1,768 s each on 4 vCPUs (Intel Xeon).", "r²SCAN relaxation of the glass in our DFT code, 6 runs (121 atoms): 119 to 493 s each on 16 vCPUs (AMD EPYC, Intel Xeon).", "levels of the glass in our DFT code, once with HSE06 and twice with dielectric-dependent PBE0, 6 runs (121 atoms): 172 to 542 s each on 16 vCPUs (AMD EPYC, Intel Xeon).", "melt and quench of the insulator on the channel with PET-MAD, 10 runs (243 atoms): 580 to 2,137 s each on 16 vCPUs (AMD EPYC, Intel Xeon).", "r²SCAN relaxation of the stack in our DFT code, 10 runs (243 atoms): 220 to 588 s each on 16 vCPUs (AMD EPYC, Intel Xeon)."]}